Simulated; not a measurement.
{"formula": "FrEuSiS4", "space_group": "P2_12_12_1", "property": "electric field gradients and quadrupole couplings", "method": {"name": "r²SCAN+rVV10", "program": "dft", "known_error": "In our tests on 74 crystals, none a known magnet or with a U, 83 quadrupole couplings lay typically 10% from the measured ones, but small ones can be far off, and in four salts with nearly degenerate d orbitals Fe's Mössbauer splittings were mostly 1.6 to 3 times too large."}, "notes": ["The gradients are for atoms at rest. Vzz is the tensor's principal value of largest size. A coupling is the size of eQVzz/h, for the isotope's tabulated quadrupole moment Q (Stone, IAEA, INDC(NDS)-0833, 2021). A site's number counts its element's sites in the structure's order.", "Spin–orbit coupling is left out, which can move the gradients at and beside Eu. In our tests it moved some heavy elements' by next to nothing, and Bi's in Bi₂Se₃ by over half.", "We haven't compared a gradient at Fr with measurement, so the known error doesn't cover it.", "The gradients are those of the magnetic state, whose order, uneven filling of the orbitals or slight distortion can give a site a gradient or an asymmetry that the structure's symmetry forbids. Where it makes a site's atoms differ, the largest is given. An NQR line leaves out the hyperfine field of that order, which would split it.", "The remaining notes are on the crystal's structure and ground state.", "Nearly all the compounds of Fr from which the hull is built are copies of like elements' compounds, so a missing competing phase is likelier than usual.", "r²SCAN puts Eu's filled 4f levels too high, which narrows the gap of a compound of divalent Eu or closes it, and its volume can be 5% too small. It also binds trivalent Eu too weakly, by about 0.6 eV for each Eu atom beyond its usual error, in our test against measurement.", "Beside the open 4f shell of trivalent Ce, Eu or Yb, the gap in r²SCAN+rVV10 usually opens at the 4f levels, and was 4 to 8 times too narrow in our tests on five oxides.", "r²SCAN+rVV10 can choose the wrong magnetic order, or give one to a crystal that really has none."], "caution": "The crystal's structure or ground state is in some doubt; see the notes after the results.", "structure": {"cell": {"a": 6.458, "b": 6.793, "c": 17.876}, "sites": [["Fr", "4a", 0.0022, 0.011, 0.4679], ["Eu", "4a", 0.2117, 0.0278, 0.7262], ["Si", "4a", 0.2158, 0.5208, 0.3343], ["S", "4a", 0.0438, 0.0177, 0.0946], ["S", "4a", 0.0668, 0.2506, 0.8552], ["S", "4a", 0.1134, 0.5716, 0.223], ["S", "4a", 0.1117, 0.7445, 0.8448]], "relaxed_in": "r²SCAN+rVV10", "starting_structure": "a guess, made by putting other elements into another crystal's structure, with its cell estimated from like compounds, by learned potentials and a fit to DFT's volumes"}, "values": {"sites": {"Fr": {"Vzz_1e21_V_per_m2": 15.9, "asymmetry": 0.34}, "Eu": {"Vzz_1e21_V_per_m2": null}, "Si": {"Vzz_1e21_V_per_m2": -0.9, "asymmetry": 0.52}, "S1": {"Vzz_1e21_V_per_m2": 9.18, "asymmetry": 0.3, "Vzz_axis": "towards a neighbouring Si", "isotope": "33S", "quadrupole_coupling_size_MHz": 15.4, "highest_NQR_line_MHz": 7.81}, "S2": {"Vzz_1e21_V_per_m2": 8.17, "asymmetry": 0.16, "Vzz_axis": "towards a neighbouring Si", "isotope": "33S", "quadrupole_coupling_size_MHz": 13.7, "highest_NQR_line_MHz": 6.88}, "S3": {"Vzz_1e21_V_per_m2": 7.6, "asymmetry": 0.29, "Vzz_axis": "towards a neighbouring Si", "isotope": "33S", "quadrupole_coupling_size_MHz": 12.8, "highest_NQR_line_MHz": 6.47}, "S4": {"Vzz_1e21_V_per_m2": 8.17, "asymmetry": 0.29, "Vzz_axis": "towards a neighbouring Si", "isotope": "33S", "quadrupole_coupling_size_MHz": 13.7, "highest_NQR_line_MHz": 6.95}}}, "ground_state": {"method": "r²SCAN+rVV10", "program": "dft", "energy_above_hull_meV_per_atom": 0, "magnetic_order": "ferromagnetic", "kind_of_order_is_decided_in_this_method": false}, "notes_on_the_results": {"notes": ["In 10²¹ V/m², Vzz comes out as −3.75 (asymmetry 0.74) at Eu. That isn't given as a value, since the f shell isn't half full, and this calculation can't be relied on for which of its orbitals are filled.", "By Löwdin's projections, S1's p orbital along the axis of Vzz holds 1.40 electrons, and the two across it 1.71 each on average; S2's p orbital along the axis of Vzz holds 1.39 electrons, and the two across it 1.66 each on average; S4's p orbital along the axis of Vzz holds 1.38 electrons, and the two across it 1.66 each on average. These counts move charge from anions to cations, so they compare only between sites with like neighbours, and to about 0.03 electron. In our tests such counts followed large changes of a gradient, but not always those of about 10%.", "The remaining notes are on the crystal's structure and ground state.", "Its Eu has a moment of about 6 μB, which marks it as trivalent, or nearly so. The real trivalent ion has no moment in its ground state, since its orbital moment, which is left out here, cancels its spin. r²SCAN+rVV10 also puts its one empty majority-spin 4f level at or just above the Fermi level, which closes any real gap or makes it far too narrow.", "The magnetic order is undecided, since the lowest states are too close to rank with confidence."]}, "run_times": {"this_property": ["r²SCAN+rVV10 single point with electric field gradients (28 atoms, 64 k-points, spin-polarised): 4.0 min on 16 vCPUs (Intel Xeon).", "r²SCAN+rVV10 single point (28 atoms, 64 k-points, spin-polarised): 5.9 min on 16 vCPUs (Intel Xeon).", "Together these used 2.6 vCPU-hours."]}}